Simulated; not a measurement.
{"formula": "La2MgZn3Al4", "space_group": "P-4m2", "property": "relaxed structure and formation energy", "method": {"name": "r²SCAN", "program": "dft", "known_error": "On alloys and other crystals with few anions or none in our tests, it missed measured formation enthalpies by 0.05 eV per atom and volumes by 1.5% on average. Its competing phases and elements may have used any of our builds. Put on one zero, their energies agreed within 0.13 meV per atom in nine of ten, but about one magnetic run in fifty ended in another state."}, "notes": ["A learned potential took the relaxation's first steps, and DFT finished it. No distortion of lower symmetry was looked for, except any that an order of spins or orbitals brings, so the crystal may be unstable against one.", "The hull is built from a list of measured and predicted phases of these elements, in the same method. Most of those were relaxed by a learned potential and then loosely by DFT, which in a few left the potential's cell as it was.", "The states at the Fermi level are averaged over about 0.1 eV.", "A label such as Zn1 counts that element's sites, in the structure's order.", "Our list of phases has no other structure of this formula, so none was compared."], "structure": {"cell": {"a": 4.328, "c": 11.105}, "sites": [["La", "2g", 0, 0.5, 0.2576], ["Mg", "1a", 0, 0, 0], ["Zn", "1b", 0.5, 0.5, 0], ["Zn", "2g", 0, 0.5, 0.6308], ["Al", "1c", 0.5, 0.5, 0.5], ["Al", "1d", 0, 0, 0.5], ["Al", "2g", 0, 0.5, 0.8558]], "relaxed_in": "r²SCAN", "before_relaxation": {"source": "a calculated one from the Alexandria database", "space_group": "P-4m2", "cell": {"a": 4.36, "c": 11.045}, "sites": [["La", "2g", 0, 0.5, 0.2573], ["Mg", "1a", 0, 0, 0], ["Zn", "1b", 0.5, 0.5, 0], ["Zn", "2g", 0, 0.5, 0.6302], ["Al", "1c", 0.5, 0.5, 0.5], ["Al", "1d", 0, 0, 0.5], ["Al", "2g", 0, 0.5, 0.8559]]}}, "values": {"formation_energy_eV_per_atom": -0.425, "energy_above_hull_meV_per_atom": 36, "cohesive_energy_eV_per_atom": 3.26, "band_gap_eV": 0.0, "states_at_fermi_level_per_eV_per_atom": 0.34, "unenhanced_sommerfeld_coefficient_mJ_per_K2_per_mol_of_atoms": 0.79, "density_g_per_cm3": 4.84, "volume_Å3_per_atom": 20.8, "magnetic_order": "none", "dimensions_of_bonding": 3, "is_polar": false, "nearest_neighbours_Å": {"Zn–Al": 2.5, "Mg–Al": 2.69, "La–Zn": 3.3}, "neighbours": {"La": "6 Zn (4 at 3.30 and 2 at 3.59 Å), 8 Al (4 at 3.31 and 4 at 3.45 Å) and 2 Mg at 3.59 Å", "Mg": "4 Al at 2.69 Å, 4 Zn at 3.06 Å and 4 La at 3.59 Å [distorted cuboctahedron]", "Zn1": "4 Al at 2.69 Å, 4 Mg at 3.06 Å and 4 La at 3.59 Å [distorted cuboctahedron]", "Zn2": "5 Al (1 at 2.50 and 4 at 2.61 Å) and 4 La at 3.30 Å", "Al1 and Al2": "4 Zn at 2.61 Å, 4 Al at 3.06 Å and 4 La at 3.45 Å [distorted cuboctahedron]", "Al3": "3 Zn (1 at 2.50 and 2 at 2.69 Å), 2 Mg at 2.69 Å and 4 La at 3.31 Å"}, "lowest_mixture_of_other_formulas": [{"formula": "LaZn2Al2", "space_group": "I4/mmm", "share_of_atoms": 0.75, "formation_energy_eV_per_atom": -0.507, "structure_is_from": "the Materials Project"}, {"formula": "LaAl2", "space_group": "Fd-3m", "share_of_atoms": 0.15, "formation_energy_eV_per_atom": -0.541, "structure_is_from": "the Materials Project"}, {"formula": "Mg", "share_of_atoms": 0.1}], "energy_above_that_mixture_meV_per_atom": 36}, "notes_on_the_results": {"notes": ["The formation energy is relative to double hcp La, hcp Mg, hcp Zn and fcc Al.", "No lower state came from starting with parallel or opposed spins."]}, "run_times": {"relaxation_and_ground_state": ["The learned potential PET-MAD, first guess at the structure, which DFT may not use (10 atoms): 10 s on 4 vCPUs (AMD EPYC).", "r²SCAN single point, 9 runs: from 10 s (10 atoms, 144 k-points, light settings) to 38 s (20 atoms, 72 k-points, spin-polarised, light settings) on 4 vCPUs (AMD EPYC), summing to 3.5 min.", "r²SCAN single point, 2 runs (20 atoms, 72 k-points, spin-polarised, light settings): 11 to 14 s each on 16 vCPUs (AMD EPYC).", "r²SCAN relaxation, 2 runs (10 atoms): 11 s (196 k-points, 5 steps) and 13 s (384 k-points, 4 steps) on 16 vCPUs (AMD EPYC).", "r²SCAN single point with band energies (10 atoms, 256 k-points, bands at 121 k-points): 10 s on 16 vCPUs (AMD EPYC).", "Together these used 31 vCPU-minutes."]}}